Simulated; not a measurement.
{"material": "amorphous SiO₂/largely crystalline HfO₂ with an oxide layer of 75% Lu and 25% Zr", "family": "dipole layers between amorphous silica and largely crystalline hafnia", "design": {"dopant": "Lu", "codopant": "Zr", "share": 25}, "added_cations_1e14_per_cm2": {"Lu": 5.44, "Zr": 1.81}, "method": "Learned potentials made this structure. NEP89 quenched the two films, and PET-MAD relaxed them, and then, with every mass set to 25 u, melted the middle of the stack at 5000 K, held it at 3200 K for 4.5 ps, cooled it to 1400 K in 9 ps and then to 100 K, and relaxed it. r²SCAN at 500 eV (PAW, Γ point, dipole correction) then relaxed it for up to 12 steps, towards 0.12 eV/Å. Atoms tagged 0 stayed where the potentials put them, and those tagged 2 moved as one body. The undoped stacks' and crystalline oxides' values were calculated beforehand in the DFT code, with the same PAW files. A threshold shift is the vacuum step of a blank, which is the same stack with a layer of HfO₂, less this stack's.", "check_against_measurements": "This method missed its check: for six elements, differences between mean shifts were 0.32 V off, where 0.25 was allowed and predicting no change gives 0.44. That supports a large change's direction, and not its size. The other quantities are unchecked. No measured shift was compared for Lu. No measured shift was compared for Zr.", "limits": "There is no silicon channel, gate metal or fixed charge, and the layer was put at the interface by hand. The potentials have no explicit long-range electrostatics. PET-MAD's energies favour large dipoles more than r²SCAN's do, so it probably exaggerates differences between layers. The slab's free faces can set its gap. The melt's height is fixed by an assumed volume for each oxide, which the added thickness mostly repeats.", "note": "This is one small glass. Its step scatters from glass to glass by 0.6 to 1.2 V, depending on the layer, so only the mean of many is a prediction. A state's shares are as the DFT code divides it among the atoms, and another division would give other shares.", "zero_of_the_shifts": "The blank only adds HfO₂ to HfO₂, which should shift nothing, yet its vacuum step lies 0.26 ± 0.05 V from that of the stack with no layer, for an unknown cause. So the zero of these shifts is unsure by about that much, and those from the blank were mostly more negative than the measured ones. This layer's mean shift is negative from the blank and positive from the stack with no layer, so the calculation doesn't show which way it moves a threshold.", "threshold_shift_of_all_cells_V": {"mean": -0.255, "standard_error": 0.071, "cells": 127, "mean_from_the_stack_with_no_layer": 0.009}, "r2SCAN": {"vacuum_step_hafnia_less_silica_eV": -0.809, "slab_gap_eV": 4.152, "highest_filled_state_shares": {"O": 0.9, "Si": 0.0, "Hf": 0.03, "Lu": 0.07, "Zr": 0.0}, "lowest_empty_state_shares": {"O": 0.4, "Si": 0.0, "Hf": 0.6, "Lu": 0.0, "Zr": 0.0}, "threshold_shift_V": -0.573, "largest_force_left_eV_per_angstrom": 0.11, "dopants": {"Lu": {"effective_coordination_number": 5.29, "oxygen_bond_angstrom": 2.226, "share_of_its_oxygens_on_Si": 0.27, "share_of_its_oxygens_on_Hf": 0.55}, "Zr": {"effective_coordination_number": 4.54, "oxygen_bond_angstrom": 2.036, "share_of_its_oxygens_on_Si": 0.4, "share_of_its_oxygens_on_Hf": 0.3}}, "Si_O_Si_bridges": 44, "oxygens_on_one_Si": 8, "O_O_bonds": 0}, "structure_from_the_learned_potentials": {"cell_angstrom": [10.5, 10.5, 29.0], "elements": "O O O O O O O O Si O Si O O O Si O Si O O Si O Si O O Si Si Si O O O Si O O O Si O Si O O O Si O O O O O O O O Si Si Si Si O Si O O O O Si O O Si O Si O Si O O O Si Si Hf O O Hf Hf O O O O Hf O O O O O Hf O Hf O O O O Hf O O Hf O Hf O Hf O O O O O O Hf O O O O Hf Hf Hf O Hf O O Hf O O O Hf O Hf O O O Hf Hf O O Hf O Hf O O O Hf O Hf O Lu Lu O O Lu Lu O O O Lu O Zr O Lu O O Zr O O O O", "tags": "001010101101101100101000000111100101010101101000101000101111001110101011212122221212212111121121211212122211222212112122112122122122112111121211111111111111111111111", "positions_angstrom": [[5.346, 7.885, 5.596], [6.791, 5.822, 5.997], [10.31, 0.777, 11.832], [0.037, 2.566, 6.812], [7.99, 8.242, 12.182], [3.437, 4.273, 8.231], [9.845, 9.193, 13.956], [1.665, 0.792, 5.844], [2.969, 9.433, 10.842], [7.52, 1.933, 10.126], [1.586, 2.216, 6.606], [7.466, 4.534, 10.239], [1.599, 10.117, 10.21], [2.336, 8.826, 7.343], [7.808, 0.437, 9.629], [4.042, 2.587, 10.152], [7.77, 0.373, 6.445], [4.191, 5.452, 5.973], [5.908, 3.194, 11.931], [1.474, 7.513, 7.819], [2.028, 0.592, 13.862], [8.383, 5.905, 6.266], [7.542, 0.557, 8.041], [5.347, 9.317, 7.793], [9.937, 8.491, 6.056], [5.214, 8.133, 8.907], [2.143, 9.734, 5.982], [1.678, 3.587, 9.925], [5.383, 8.371, 12.425], [3.957, 8.744, 9.774], [9.898, 2.187, 12.571], [5.153, 6.782, 7.992], [8.458, 3.424, 8.132], [3.898, 4.935, 11.635], [2.932, 2.97, 9.046], [3.598, 0.058, 11.782], [5.375, 6.476, 6.395], [7.229, 8.878, 14.603], [8.534, 5.994, 7.892], [2.423, 8.083, 11.69], [9.028, 3.075, 6.634], [8.411, 2.806, 12.301], [9.932, 4.86, 9.815], [8.937, 9.77, 6.146], [0.979, 5.88, 11.533], [9.098, 7.178, 5.52], [3.725, 9.862, 5.541], [1.899, 6.135, 7.039], [9.36, 10.394, 9.679], [8.52, 4.809, 9.002], [6.61, 8.606, 11.394], [2.922, 4.879, 6.8], [5.168, 9.394, 6.164], [10.449, 7.977, 7.511], [0.037, 10.079, 10.739], [0.84, 8.941, 5.277], [6.344, 7.744, 10.005], [3.578, 2.562, 12.799], [6.884, 10.065, 10.649], [4.305, 3.411, 11.574], [6.382, 10.398, 5.731], [2.355, 1.893, 7.993], [1.13, 7.377, 10.928], [4.729, 0.72, 14.076], [7.322, 3.15, 11.135], [8.192, 1.866, 5.937], [3.427, 0.946, 13.149], [2.261, 3.598, 6.009], [1.565, 7.207, 9.387], [8.988, 4.465, 5.782], [0.627, 4.416, 10.812], [8.479, 8.337, 13.746], [4.077, 2.498, 23.297], [7.085, 5.81, 17.852], [2.788, 4.251, 23.667], [0.428, 0.041, 14.962], [1.411, 4.25, 22.198], [0.289, 9.5, 21.901], [8.069, 5.993, 21.707], [8.063, 9.495, 21.706], [5.104, 5.646, 14.37], [4.074, 9.498, 23.298], [7.341, 7.8, 19.952], [5.542, 5.999, 21.9], [5.228, 7.748, 23.719], [6.866, 4.357, 20.095], [2.815, 9.498, 21.715], [5.544, 4.431, 18.329], [8.787, 6.781, 14.284], [0.21, 4.392, 18.167], [6.71, 2.715, 18.195], [8.033, 7.747, 23.659], [6.946, 0.808, 19.986], [2.127, 6.003, 14.499], [1.41, 7.751, 22.199], [10.137, 9.353, 18.648], [2.782, 0.748, 23.669], [3.187, 10.122, 18.07], [1.83, 5.737, 17.811], [4.079, 5.998, 23.295], [9.472, 0.998, 19.75], [6.662, 4.25, 22.192], [4.697, 4.252, 16.556], [10.474, 7.751, 23.723], [5.23, 4.249, 23.72], [2.785, 7.751, 23.671], [1.56, 4.292, 20.04], [4.064, 4.098, 19.645], [9.322, 9.498, 23.29], [2.819, 6.002, 21.714], [0.292, 2.501, 21.901], [5.538, 9.501, 21.902], [2.746, 8.221, 17.628], [9.324, 2.5, 23.291], [5.967, 0.783, 17.859], [0.193, 0.96, 18.076], [5.225, 0.75, 23.722], [2.759, 2.536, 19.525], [8.032, 0.751, 23.655], [10.472, 0.749, 23.719], [0.782, 7.788, 18.124], [5.58, 7.559, 16.258], [8.035, 4.252, 23.668], [4.822, 9.654, 19.076], [6.655, 0.75, 22.19], [8.066, 2.507, 21.707], [8.364, 9.745, 19.625], [0.294, 6.001, 21.906], [10.476, 4.248, 23.721], [1.88, 0.625, 19.532], [1.409, 0.75, 22.197], [9.324, 5.997, 23.293], [9.621, 0.59, 16.374], [1.616, 7.485, 20.022], [6.658, 7.75, 22.189], [7.279, 3.973, 15.075], [2.855, 5.906, 19.601], [10.181, 4.698, 16.195], [1.563, 0.075, 16.748], [2.817, 2.496, 21.716], [8.201, 5.923, 19.582], [5.539, 2.501, 21.902], [8.172, 2.604, 19.597], [9.373, 2.686, 17.819], [5.422, 3.059, 14.907], [3.614, 6.519, 16.123], [7.304, 9.705, 17.948], [4.12, 1.634, 18.362], [3.867, 6.634, 12.962], [8.523, 2.439, 15.839], [1.399, 2.705, 18.027], [0.32, 3.438, 12.077], [10.44, 8.469, 11.132], [6.916, 6.041, 15.401], [3.688, 8.156, 14.582], [5.232, 9.292, 14.851], [9.392, 4.25, 19.76], [5.857, 8.022, 18.281], [0.399, 7.747, 16.141], [9.977, 1.832, 14.157], [0.237, 6.195, 15.031], [6.574, 1.508, 15.99], [4.535, 6.334, 18.583], [4.663, 10.192, 16.605], [9.836, 6.399, 18.535]]}, "structure_after_r2SCAN": {"cell_angstrom": [10.5, 10.5, 29.0], "elements": "O O O O O O O O Si O Si O O O Si O Si O O Si O Si O O Si Si Si O O O Si O O O Si O Si O O O Si O O O O O O O O Si Si Si Si O Si O O O O Si O O Si O Si O Si O O O Si Si Hf O O Hf Hf O O O O Hf O O O O O Hf O Hf O O O O Hf O O Hf O Hf O Hf O O O O O O Hf O O O O Hf Hf Hf O Hf O O Hf O O O Hf O Hf O O O Hf Hf O O Hf O Hf O O O Hf O Hf O Lu Lu O O Lu Lu O O O Lu O Zr O Lu O O Zr O O O O", "tags": "001010101101101100101000000111100101010101101000101000101111001110101011212122221212212111121121211212122211222212112122112122122122112111121211111111111111111111111", "positions_angstrom": [[5.346, 7.885, 5.596], [6.791, 5.822, 5.997], [10.43, 0.86, 11.69], [0.037, 2.566, 6.812], [8.153, 8.138, 11.972], [3.437, 4.273, 8.231], [9.971, 9.232, 13.726], [1.665, 0.792, 5.844], [3.002, 9.453, 10.788], [7.554, 1.951, 10.097], [1.586, 2.216, 6.606], [7.482, 4.544, 10.246], [1.675, 10.144, 10.101], [2.336, 8.826, 7.343], [7.885, 0.468, 9.601], [4.076, 2.547, 10.102], [7.77, 0.373, 6.445], [4.191, 5.452, 5.973], [5.968, 3.178, 11.929], [1.474, 7.513, 7.819], [2.189, 0.529, 13.76], [8.383, 5.905, 6.266], [7.542, 0.557, 8.041], [5.347, 9.317, 7.793], [9.937, 8.491, 6.056], [5.214, 8.133, 8.907], [2.143, 9.734, 5.982], [1.686, 3.596, 9.922], [5.556, 8.425, 12.369], [3.963, 8.684, 9.761], [10.008, 2.209, 12.509], [5.153, 6.782, 7.992], [8.458, 3.424, 8.132], [3.944, 4.89, 11.472], [2.932, 2.97, 9.046], [3.702, 0.08, 11.65], [5.375, 6.476, 6.395], [7.466, 8.457, 14.438], [8.534, 5.994, 7.892], [2.454, 8.128, 11.668], [9.028, 3.075, 6.634], [8.494, 2.788, 12.258], [9.947, 4.866, 9.796], [8.937, 9.77, 6.146], [0.987, 5.934, 11.523], [9.098, 7.178, 5.52], [3.725, 9.862, 5.541], [1.899, 6.135, 7.039], [9.443, 10.457, 9.577], [8.52, 4.809, 9.002], [6.754, 8.605, 11.304], [2.922, 4.879, 6.8], [5.168, 9.394, 6.164], [10.449, 7.977, 7.511], [0.121, 10.139, 10.633], [0.84, 8.941, 5.277], [6.396, 7.763, 9.942], [3.668, 2.536, 12.748], [7.014, 10.08, 10.638], [4.359, 3.371, 11.51], [6.382, 10.398, 5.731], [2.355, 1.893, 7.993], [1.17, 7.422, 10.904], [4.921, 0.612, 13.891], [7.386, 3.149, 11.125], [8.192, 1.866, 5.937], [3.582, 0.907, 13.062], [2.261, 3.598, 6.009], [1.604, 7.19, 9.375], [8.988, 4.465, 5.782], [0.653, 4.463, 10.797], [8.753, 8.202, 13.493], [4.486, 2.536, 22.988], [7.479, 5.876, 17.547], [3.197, 4.289, 23.358], [0.626, -0.077, 14.852], [1.821, 4.288, 21.888], [0.699, 9.538, 21.592], [8.478, 6.031, 21.397], [8.473, 9.533, 21.397], [5.464, 5.602, 14.018], [4.483, 9.536, 22.989], [7.721, 7.834, 19.648], [5.952, 6.037, 21.59], [5.637, 7.786, 23.409], [7.264, 4.393, 19.777], [3.225, 9.536, 21.405], [5.957, 4.486, 18.038], [9.216, 6.67, 13.918], [0.617, 4.4, 17.917], [7.159, 2.769, 17.821], [8.443, 7.785, 23.35], [7.311, 0.868, 19.657], [2.489, 5.873, 14.256], [1.82, 7.789, 21.89], [10.474, 9.334, 18.415], [3.192, 0.786, 23.36], [3.577, 10.092, 17.877], [2.237, 5.745, 17.504], [4.489, 6.036, 22.986], [9.833, 1.007, 19.5], [7.072, 4.288, 21.883], [5.029, 4.344, 16.298], [10.883, 7.789, 23.413], [5.639, 4.287, 23.41], [3.195, 7.789, 23.361], [1.961, 4.325, 19.734], [4.467, 4.108, 19.323], [9.731, 9.536, 22.981], [3.228, 6.04, 21.404], [0.701, 2.538, 21.592], [5.947, 9.538, 21.593], [3.139, 8.187, 17.39], [9.733, 2.537, 22.982], [6.334, 0.827, 17.515], [0.587, 0.98, 17.882], [5.635, 0.787, 23.412], [3.173, 2.563, 19.228], [8.442, 0.789, 23.346], [10.882, 0.787, 23.41], [1.141, 7.837, 17.798], [5.779, 7.492, 16.014], [8.444, 4.289, 23.359], [5.176, 9.629, 18.881], [7.064, 0.788, 21.88], [8.475, 2.545, 21.398], [8.701, 9.772, 19.315], [0.704, 6.039, 21.597], [10.886, 4.286, 23.412], [2.254, 0.673, 19.327], [1.818, 0.788, 21.888], [9.733, 6.035, 22.984], [9.904, 0.596, 16.253], [1.983, 7.515, 19.706], [7.067, 7.788, 21.88], [7.62, 4.061, 14.868], [3.238, 5.951, 19.312], [10.548, 4.668, 15.94], [1.845, -0.068, 16.591], [3.227, 2.534, 21.406], [8.605, 5.969, 19.27], [5.949, 2.538, 21.592], [8.564, 2.64, 19.306], [9.813, 2.722, 17.614], [5.755, 3.207, 14.59], [3.873, 6.453, 15.964], [7.645, 9.738, 17.626], [4.499, 1.612, 18.067], [4.059, 6.577, 12.803], [8.801, 2.509, 15.702], [1.819, 2.708, 17.734], [0.377, 3.519, 12.087], [10.505, 8.538, 11.04], [7.225, 6.147, 15.106], [3.872, 8.108, 14.412], [5.456, 9.172, 14.597], [9.785, 4.3, 19.496], [6.217, 8.058, 17.984], [0.758, 7.735, 15.791], [10.16, 1.799, 14.056], [0.589, 6.102, 14.729], [6.853, 1.552, 15.656], [4.958, 6.352, 18.391], [5.029, 10.121, 16.391], [10.247, 6.41, 18.222]]}, "run_times": ["melt and quench of 2 cells with the learned potential PET-MAD, 64 runs (165 atoms): 2,137 to 4,841 s each on 4 vCPUs (AMD EPYC, Intel Xeon).", "r²SCAN relaxation, 127 runs (165 atoms): 140 to 736 s each on 16 vCPUs (AMD EPYC, Intel Xeon).", "HSE06 single point, 4 runs (165 atoms): 404 to 910 s each on 16 vCPUs (AMD EPYC, Intel Xeon)."]}